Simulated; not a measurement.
{"material": "amorphous SiO₂/largely crystalline HfO₂ with an oxide layer of 75% Ac and 25% Y", "family": "dipole layers between amorphous silica and largely crystalline hafnia", "design": {"dopant": "Y", "codopant": "Ac", "share": 75}, "added_cations_1e14_per_cm2": {"Ac": 5.44, "Y": 1.81}, "method": "Learned potentials made this structure. NEP89 quenched the two films, and PET-MAD relaxed them, and then, with every mass set to 25 u, melted the middle of the stack at 5000 K, held it at 3200 K for 4.5 ps, cooled it to 1400 K in 9 ps and then to 100 K, and relaxed it. r²SCAN at 500 eV (PAW, Γ point, dipole correction) then relaxed it for up to 12 steps, towards 0.12 eV/Å. Atoms tagged 0 stayed where the potentials put them, and those tagged 2 moved as one body. The undoped stacks' and crystalline oxides' values were calculated beforehand in the DFT code, with the same PAW files. A threshold shift is the vacuum step of a blank, which is the same stack with a layer of HfO₂, less this stack's.", "check_against_measurements": "This method missed its check: for six elements, differences between mean shifts were 0.32 V off, where 0.25 was allowed and predicting no change gives 0.44. That supports a large change's direction, and not its size. The other quantities are unchecked. No measured shift was compared for Ac. Measured with Y alone, in other stacks: −0.14 V for 0.1 nm of its oxide, and −0.22 V for 0.7 nm (Zheng et al., IEEE Transactions on Electron Devices, 2022).", "limits": "There is no silicon channel, gate metal or fixed charge, and the layer was put at the interface by hand. The potentials have no explicit long-range electrostatics. PET-MAD's energies favour large dipoles more than r²SCAN's do, so it probably exaggerates differences between layers. The slab's free faces can set its gap. The melt's height is fixed by an assumed volume for each oxide, which the added thickness mostly repeats.", "note": "This is one small glass. Its step scatters from glass to glass by 0.6 to 1.2 V, depending on the layer, so only the mean of many is a prediction. A state's shares are as the DFT code divides it among the atoms, and another division would give other shares.", "zero_of_the_shifts": "The blank only adds HfO₂ to HfO₂, which should shift nothing, yet its vacuum step lies 0.26 ± 0.05 V from that of the stack with no layer, for an unknown cause. So the zero of these shifts is unsure by about that much, and those from the blank were mostly more negative than the measured ones.", "threshold_shift_of_all_cells_V": {"mean": -0.555, "standard_error": 0.07, "cells": 128, "mean_from_the_stack_with_no_layer": -0.291}, "r2SCAN": {"vacuum_step_hafnia_less_silica_eV": -1.377, "slab_gap_eV": 3.839, "highest_filled_state_shares": {"Si": 0.0, "O": 0.94, "Hf": 0.04, "Y": 0.0, "Ac": 0.02}, "lowest_empty_state_shares": {"Si": 0.03, "O": 0.59, "Hf": 0.06, "Y": 0.02, "Ac": 0.3}, "threshold_shift_V": -0.239, "largest_force_left_eV_per_angstrom": 0.071, "dopants": {"Ac": {"effective_coordination_number": 5.8, "oxygen_bond_angstrom": 2.569, "share_of_its_oxygens_on_Si": 0.47, "share_of_its_oxygens_on_Hf": 0.7}, "Y": {"effective_coordination_number": 4.74, "oxygen_bond_angstrom": 2.247, "share_of_its_oxygens_on_Si": 0.8, "share_of_its_oxygens_on_Hf": 0.4}}, "Si_O_Si_bridges": 38, "oxygens_on_one_Si": 20, "O_O_bonds": 0}, "structure_from_the_learned_potentials": {"cell_angstrom": [10.5, 10.5, 29.0], "elements": "Si O Si O O O O O O Si O O O O Si Si O Si O Si O O O O Si O Si Si O O Si O O Si Si Si O O O Si O Si O O O Si Si Si Si O O O O O O O O O O O Si Si O O Si O O Si O O O O Hf O O O O O O O O O O O Hf Hf Hf O Hf O O O O O Hf Hf O O Hf O Hf O O O Hf O O O O Hf Hf O O Hf O O O O Hf Hf O O Hf Hf O O Hf O O Hf O O O Hf Hf O O O Hf O Hf O Hf O Y O O O Ac Ac O Ac Ac Ac O O Ac O O O O O O Y", "tags": "11101010110010101110000110000110000010011010110111100110111000100001110011112122211211121222111221212222121122212221211121121112211112211221222211111111111111111111", "positions_angstrom": [[6.437, 9.341, 10.778], [1.242, 7.135, 11.581], [5.531, 3.033, 15.34], [9.895, 1.526, 5.98], [10.348, 1.061, 10.006], [2.95, 8.216, 5.258], [1.446, 0.098, 15.823], [3.954, 6.67, 8.682], [10.006, 5.157, 10.792], [1.038, 5.604, 10.986], [7.539, 0.433, 5.211], [5.524, 9.154, 5.182], [0.68, 9.514, 11.816], [8.316, 4.594, 7.623], [4.332, 7.868, 14.722], [4.426, 3.384, 8.505], [2.008, 2.43, 10.274], [7.214, 4.631, 8.808], [5.259, 1.532, 14.674], [0.412, 2.685, 6.522], [1.203, 8.597, 7.169], [1.874, 0.763, 8.147], [1.94, 2.366, 6.106], [6.993, 6.064, 9.569], [6.68, 6.388, 11.157], [10.326, 4.081, 5.958], [7.068, 9.426, 5.653], [8.041, 10.284, 8.252], [0.317, 2.795, 8.151], [5.196, 8.839, 9.881], [1.43, 1.25, 14.678], [9.375, 7.399, 7.203], [2.1, 6.208, 6.752], [9.219, 7.242, 5.586], [4.06, 9.236, 5.912], [2.875, 1.327, 6.957], [0.543, 2.9, 19.681], [3.12, 4.274, 8.177], [8.546, 5.795, 5.26], [8.69, 4.358, 11.301], [3.485, 8.27, 16.114], [1.636, 7.568, 5.979], [5.217, 5.99, 11.66], [5.764, 4.244, 8.152], [7.857, 3.706, 10.04], [3.472, 2.142, 10.932], [8.265, 1.59, 6.088], [3.98, 8.303, 8.954], [1.196, 8.506, 10.645], [4.558, 2.964, 10.041], [7.623, 10.07, 9.821], [0.289, 7.352, 5.053], [3.415, 0.221, 5.913], [6.247, 10.422, 11.965], [2.602, 8.671, 9.804], [9.588, 9.929, 7.916], [7.745, 5.475, 12.028], [3.75, 0.572, 11.105], [5.57, 7.108, 15.458], [7.849, 1.303, 7.667], [10.303, 8.498, 7.966], [2.657, 5.803, 8.226], [1.609, 5.764, 9.475], [7.112, 9.356, 7.285], [8.732, 4.411, 6.079], [4.313, 8.902, 7.463], [8.168, 8.371, 5.051], [1.014, 1.739, 9.161], [2.534, 0.636, 13.678], [0.028, 8.217, 9.544], [4.19, 2.051, 7.603], [7.878, 3.098, 5.586], [7.166, 9.702, 18.685], [10.264, 6.171, 14.418], [1.591, 4.509, 17.768], [7.36, 9.095, 16.81], [0.785, 4.185, 23.948], [10.219, 8.558, 16.189], [4.286, 4.185, 23.948], [0.786, 9.434, 23.948], [9.538, 1.776, 21.939], [3.77, 0.299, 20.205], [1.828, 2.827, 15.112], [7.786, 9.433, 23.948], [9.681, 6.959, 19.814], [4.64, 7.086, 17.42], [6.346, 6.803, 19.859], [4.287, 9.433, 23.948], [2.713, 5.339, 19.424], [6.037, 9.751, 22.128], [6.034, 1.778, 21.939], [9.537, 9.75, 22.128], [3.022, 7.35, 18.931], [7.95, 8.113, 19.763], [10.161, 3.976, 18.042], [2.535, 8.283, 23.519], [4.283, 6.993, 23.886], [6.241, 0.874, 17.996], [9.537, 3.034, 23.521], [7.705, 0.677, 20.293], [4.287, 5.618, 22.418], [7.788, 4.184, 23.949], [7.789, 6.992, 23.889], [4.288, 1.744, 23.895], [0.424, 9.876, 17.514], [2.536, 4.503, 22.13], [6.425, 6.212, 17.923], [8.461, 2.838, 18.653], [9.537, 4.498, 22.126], [6.037, 3.033, 23.522], [9.537, 8.283, 23.519], [7.866, 5.602, 20.336], [0.786, 6.992, 23.892], [4.288, 0.371, 22.423], [2.53, 7.029, 21.934], [4.569, 5.758, 20.281], [0.787, 1.743, 23.894], [2.783, 1.947, 17.689], [4.461, 0.564, 12.985], [2.393, 8.997, 19.912], [2.538, 1.781, 21.94], [5.415, 8.479, 18.808], [9.581, 1.36, 19.684], [2.536, 3.035, 23.523], [0.494, 8.413, 19.293], [2.346, 9.913, 18.205], [2.363, 1.823, 19.688], [6.038, 4.501, 22.13], [6.037, 7.026, 21.936], [3.059, 3.623, 16.642], [4.372, 4.102, 14.871], [4.995, 2.854, 16.893], [0.891, 0.338, 20.293], [7.788, 0.368, 22.421], [0.786, 5.62, 22.418], [9.179, 3.238, 12.371], [4.603, 9.28, 14.003], [7.786, 1.742, 23.89], [0.788, 0.371, 22.422], [9.479, 5.897, 18.097], [7.789, 5.618, 22.419], [9.54, 7.026, 21.936], [6.036, 8.284, 23.518], [2.538, 9.755, 22.131], [3.845, 4.913, 12.854], [1.703, 4.741, 12.201], [7.084, 3.347, 15.3], [0.836, 5.745, 20.254], [1.088, 8.057, 14.17], [6.063, 2.755, 19.521], [3.311, 6.901, 13.908], [8.209, 6.965, 16.179], [4.187, 0.197, 16.77], [9.336, 0.699, 11.88], [10.401, 1.416, 14.089], [7.08, 7.97, 11.393], [8.401, 1.584, 16.289], [9.124, 10.207, 18.457], [9.712, 3.677, 16.131], [3.539, 3.434, 19.75], [3.872, 2.682, 12.427], [10.466, 1.439, 17.637], [3.849, 5.298, 17.563], [0.005, 4.054, 14.086]]}, "structure_after_r2SCAN": {"cell_angstrom": [10.5, 10.5, 29.0], "elements": "Si O Si O O O O O O Si O O O O Si Si O Si O Si O O O O Si O Si Si O O Si O O Si Si Si O O O Si O Si O O O Si Si Si Si O O O O O O O O O O O Si Si O O Si O O Si O O O O Hf O O O O O O O O O O O Hf Hf Hf O Hf O O O O O Hf Hf O O Hf O Hf O O O Hf O O O O Hf Hf O O Hf O O O O Hf Hf O O Hf Hf O O Hf O O Hf O O O Hf Hf O O O Hf O Hf O Hf O Y O O O Ac Ac O Ac Ac Ac O O Ac O O O O O O Y", "tags": "11101010110010101110000110000110000010011010110111100110111000100001110011112122211211121222111221212222121122212221211121121112211112211221222211111111111111111111", "positions_angstrom": [[6.482, 9.242, 10.744], [1.236, 7.03, 11.514], [5.671, 2.781, 15.083], [9.895, 1.526, 5.98], [10.306, 1.004, 9.955], [2.95, 8.216, 5.258], [1.506, -0.26, 15.566], [3.954, 6.67, 8.682], [10.01, 5.053, 10.721], [1.038, 5.505, 10.918], [7.539, 0.433, 5.211], [5.524, 9.154, 5.182], [0.644, 9.402, 11.794], [8.316, 4.594, 7.623], [4.403, 7.582, 14.477], [4.426, 3.384, 8.505], [2.012, 2.342, 10.252], [7.219, 4.608, 8.798], [5.311, 1.27, 14.459], [0.412, 2.685, 6.522], [1.203, 8.597, 7.169], [1.874, 0.763, 8.147], [1.94, 2.366, 6.106], [7.057, 6.053, 9.53], [6.738, 6.32, 11.119], [10.326, 4.081, 5.958], [7.068, 9.426, 5.653], [8.041, 10.284, 8.252], [0.317, 2.795, 8.151], [5.223, 8.757, 9.876], [1.477, 0.96, 14.49], [9.375, 7.399, 7.203], [2.1, 6.208, 6.752], [9.219, 7.242, 5.586], [4.06, 9.236, 5.912], [2.875, 1.327, 6.957], [0.69, 2.516, 19.472], [3.12, 4.274, 8.177], [8.546, 5.795, 5.26], [8.702, 4.265, 11.257], [3.584, 7.962, 15.891], [1.636, 7.568, 5.979], [5.268, 5.917, 11.563], [5.764, 4.244, 8.152], [7.82, 3.652, 10.011], [3.484, 2.022, 10.851], [8.265, 1.59, 6.088], [3.979, 8.292, 8.953], [1.18, 8.428, 10.62], [4.527, 3.0, 10.054], [7.635, 10.0, 9.794], [0.289, 7.352, 5.053], [3.415, 0.221, 5.913], [6.343, 10.33, 11.926], [2.596, 8.634, 9.8], [9.588, 9.929, 7.916], [7.788, 5.401, 11.993], [3.869, 0.471, 10.883], [5.642, 6.779, 15.156], [7.849, 1.303, 7.667], [10.303, 8.498, 7.966], [2.657, 5.803, 8.226], [1.561, 5.745, 9.404], [7.112, 9.356, 7.285], [8.732, 4.411, 6.079], [4.313, 8.902, 7.463], [8.168, 8.371, 5.051], [0.978, 1.703, 9.155], [2.544, 0.354, 13.442], [0.018, 8.159, 9.518], [4.19, 2.051, 7.603], [7.878, 3.098, 5.586], [7.257, 9.346, 18.408], [10.289, 5.89, 14.269], [1.724, 4.117, 17.507], [7.298, 8.768, 16.53], [0.917, 3.771, 23.652], [10.236, 8.257, 15.983], [4.418, 3.771, 23.652], [0.918, 9.02, 23.653], [9.67, 1.362, 21.643], [3.912, -0.077, 19.934], [1.92, 2.521, 14.905], [7.918, 9.019, 23.652], [9.818, 6.63, 19.52], [4.751, 6.75, 17.146], [6.48, 6.42, 19.555], [4.419, 9.02, 23.652], [2.842, 4.968, 19.134], [6.169, 9.337, 21.833], [6.167, 1.364, 21.643], [9.669, 9.336, 21.832], [3.132, 6.976, 18.666], [8.086, 7.736, 19.447], [10.299, 3.681, 17.887], [2.668, 7.869, 23.223], [4.415, 6.579, 23.59], [6.382, 0.562, 17.772], [9.669, 2.62, 23.225], [7.858, 0.262, 20.042], [4.419, 5.204, 22.122], [7.92, 3.77, 23.653], [7.921, 6.578, 23.593], [4.42, 1.33, 23.599], [0.535, 9.534, 17.275], [2.668, 4.089, 21.834], [6.513, 5.838, 17.632], [8.617, 2.483, 18.433], [9.669, 4.084, 21.83], [6.169, 2.619, 23.226], [9.669, 7.869, 23.224], [7.981, 5.201, 20.049], [0.918, 6.578, 23.596], [4.42, -0.042, 22.127], [2.663, 6.615, 21.639], [4.72, 5.341, 19.99], [0.919, 1.329, 23.598], [2.988, 1.577, 17.376], [4.468, 0.353, 12.817], [2.548, 8.649, 19.615], [2.67, 1.367, 21.644], [5.512, 8.097, 18.603], [9.71, 0.992, 19.419], [2.668, 2.621, 23.227], [0.627, 8.065, 19.022], [2.49, 9.592, 17.941], [2.476, 1.419, 19.346], [6.17, 4.087, 21.834], [6.169, 6.613, 21.641], [3.222, 3.277, 16.388], [4.493, 3.844, 14.648], [5.213, 2.612, 16.657], [1.015, -0.06, 20.013], [7.92, -0.046, 22.125], [0.918, 5.206, 22.123], [9.192, 3.116, 12.284], [4.647, 9.026, 13.792], [7.919, 1.328, 23.595], [0.92, -0.043, 22.126], [9.605, 5.585, 17.834], [7.921, 5.204, 22.123], [9.672, 6.612, 21.641], [6.168, 7.87, 23.222], [2.67, 9.341, 21.835], [3.918, 4.714, 12.665], [1.756, 4.596, 12.052], [7.222, 3.044, 14.902], [0.933, 5.336, 19.951], [1.161, 7.878, 14.011], [6.179, 2.464, 19.291], [3.345, 6.642, 13.688], [8.307, 6.582, 15.872], [4.413, -0.162, 16.484], [9.242, 0.591, 11.839], [10.418, 1.175, 13.987], [7.139, 7.894, 11.379], [8.52, 1.31, 16.108], [9.189, 9.91, 18.106], [9.815, 3.397, 15.993], [3.63, 3.05, 19.444], [3.859, 2.461, 12.372], [10.674, 1.089, 17.442], [3.936, 4.982, 17.284], [0.092, 3.814, 13.959]]}, "run_times": ["melt and quench of 2 cells with the learned potential PET-MAD, 64 runs (164 atoms): 2,298 to 8,428 s each on 4 vCPUs (AMD EPYC, Intel Xeon).", "r²SCAN relaxation, 128 runs (164 atoms): 363 to 3,059 s each on 16 vCPUs (AMD EPYC, Intel Xeon).", "HSE06 single point, 4 runs (164 atoms): 1,008 to 1,417 s each on 16 vCPUs (AMD EPYC, Intel Xeon)."]}